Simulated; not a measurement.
{"formula": "Cu2SO4", "space_group": "C2/c", "property": "relaxed structure and formation energy", "method": {"name": "r²SCAN", "program": "dft", "known_error": "On oxides and halides in our tests, it missed measured formation enthalpies by 0.07 eV per atom and volumes by 1% on average. Its competing phases and elements may have used any of our builds. Put on one zero, their energies agreed within 0.13 meV per atom in nine of ten, but about one magnetic run in fifty ended in another state."}, "notes": ["The hull is built from a list of measured and predicted phases of these elements, in the same method. Most of those were relaxed by a learned potential and then loosely by DFT, which in a few left the potential's cell as it was.", "In our tests the cohesive energies of 22 transition metals missed by 0.4 eV per atom on average, and a compound carries its elements' errors in proportion.", "A label such as O1 counts that element's sites, in the structure's order.", "The formation energy is relative to fcc Cu, orthorhombic S₈ and O₂ molecules.", "r²SCAN binds monovalent Cu in oxides too weakly against divalent Cu and the metal, by about 0.1 eV for each Cu atom in our test against measurement. So it makes Cu₂O unstable against CuO and Cu, though the real one is stable.", "r²SCAN puts Cu's and Ag's filled d levels too high, so such a compound's gap is typically 0.8 to 1.5 eV too narrow, and can close."], "structure": {"cell": {"a": 9.125, "b": 4.644, "c": 9.672, "beta": 117.71}, "sites": [["Cu", "8f", 0.2298, 0.047, 0.083], ["S", "4e", 0, 0.9446, 0.25], ["O", "8f", 0.0783, 0.1337, 0.39], ["O", "8f", 0.1266, 0.238, 0.7353]], "relaxed_in": "r²SCAN", "before_relaxation": {"source": "a calculated one from the Open Quantum Materials Database", "space_group": "C2/c", "cell": {"a": 9.676, "b": 4.301, "c": 9.281, "beta": 117.34}, "sites": [["Cu", "8f", 0.2331, 0.0326, 0.0939], ["S", "4e", 0, 0.9592, 0.25], ["O", "8f", 0.0809, 0.1624, 0.3953], ["O", "8f", 0.115, 0.2371, 0.7247]]}}, "values": {"formation_energy_eV_per_atom": -0.944, "energy_above_hull_meV_per_atom": 101, "cohesive_energy_eV_per_atom": 4.1, "band_gap_eV": 1.59, "gap_is_direct": false, "least_direct_gap_eV": 1.81, "density_g_per_cm3": 4.08, "volume_Å3_per_atom": 12.96, "magnetic_order": "none", "dimensions_of_bonding": 3, "is_polar": false, "nearest_neighbours_Å": {"S–O": 1.49, "Cu–O": 1.91}, "neighbours": {"Cu": "4 O (2 at 1.91 to 1.92 and 2 at 2.47 to 2.53 Å, the nearest two 174° apart) and 1 Cu at 2.61 Å [CuO₄, with angles of 85 to 174°; 1 more O at 2.97 Å]", "S": "4 O at 1.49 Å", "O1": "1 S at 1.49 Å and 2 Cu at 1.92 and 2.53 Å", "O2": "1 S at 1.49 Å and 2 Cu at 1.91 and 2.47 Å"}, "lowest_mixture_of_other_formulas": [{"formula": "CuSO4", "space_group": "Pnma", "share_of_atoms": 0.857, "formation_energy_eV_per_atom": -1.219, "structure_is_from": "the Materials Project"}, {"formula": "Cu", "share_of_atoms": 0.143}], "energy_above_that_mixture_meV_per_atom": 101}, "measured": ["Measured on Cu2SO4 (Fddd): density 3.605 g/cm³.", "Measured on Cu2SO4 (Fddd): formation enthalpy -748 kJ/mol, or -1.11 eV/atom (298.15 K).", "Measured on Cu2SO4 (Fddd): formation enthalpy -748 kJ/mol (298.15 K).", "Measured on Cu2SO4 (Fddd): formation enthalpy -179.6 kcal/mol (298 K)."], "notes_on_the_results": {"notes": ["DFT reaches this structure both by itself and after a learned potential has taken the relaxation's first steps. No distortion of lower symmetry was looked for, except any that an order of spins or orbitals brings, so the crystal may be unstable against one.", "Through its 4 O, Cu shares an edge with 1 Cu, and corners with 2 Cu (Cu–O–Cu 123°) and 4 S. Through its 4 O, S shares corners with 8 Cu.", "Another structure of this formula, one from the Materials Project in space group Fddd, lies 27 meV per atom below the crystal. That structure has a formation energy of −0.972 eV per atom and 12.6 Å³ per atom, and is listed with 14 atoms in its primitive cell. On its own mesh of k-points, that structure's gap is 1.7 eV in r²SCAN. The Materials Project or the COD lists a sample in that space group.", "No moments survive from a start with parallel spins.", "The band gap is indirect, from a point near k = (0, 0.64, 0) to Γ. The least direct gap lies at Γ. Here k is in the reciprocal axes of the conventional cell."]}, "run_times": {"relaxation_and_ground_state": ["The learned potential PET-MAD, first guess at the structure, which DFT may not use (14 atoms): 16 s on 4 vCPUs (Intel Xeon).", "r²SCAN single point, 2 runs (14 atoms, 64 k-points, spin-polarised): 10 to 15 s each on 4 vCPUs (AMD EPYC).", "r²SCAN relaxation, 2 runs (14 atoms): 8 s (64 k-points, 9 steps) and 8 s (240 k-points, 2 steps) on 16 vCPUs (AMD EPYC).", "r²SCAN relaxation, 2 runs (14 atoms, 50 k-points): 15 s (6 steps) and 15 s (7 steps) on 4 vCPUs (AMD EPYC).", "r²SCAN single point with band energies (14 atoms, 64 k-points, bands at 103 k-points): 12 s on 16 vCPUs (AMD EPYC).", "r²SCAN single point with band energies (14 atoms, 64 k-points, bands at 14 k-points): 9 s on 4 vCPUs (AMD EPYC).", "Together these used 13 vCPU-minutes."]}}